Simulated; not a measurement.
{"formula": "Ba2MgSi2O7", "space_group": "P-42_1m", "property": "point defect", "of": {"defect": "Mg on Ba's site"}, "method": {"name": "r²SCAN supercell at one k-point, searched from several starting structures in PBEsol, relaxed in VASP, given its energies by single points in our DFT code, corrected for its size, and set against HSE06's band edges", "program": "VASP 6.6.1 for the supercells' structures, with our DFT code for their energies, our DFT code for the band edges and the permittivity, and pydefect 0.10.1 for the correction", "known_error": "This sort of defect wasn't checked systematically, but donors' levels deeper than 0.1 eV were 0.4 eV from measured ones on average, and anion vacancies' 0.6 eV, and localised holes were up to 0.8 eV too deep; formation energies were 0.5 eV off for Schottky and Frenkel pairs, nearly all in halides, and a like calculation of neutral oxygen vacancies was 0.8 eV off. All those tests but the oxygen vacancies' had VASP's energies for the supercells, and not our DFT code's. The cells weren't relaxed again in our DFT code, which would usually change the energies only slightly. A capture's relaxation and emission peak are more sensitive to that."}, "notes": ["Charges from +2 to −2 were calculated, in a supercell of 48 atoms whose images lie 9.8 Å apart. There, at one mean-value k-point, away from Γ, VASP relaxed 19 defect structures with PBEsol, and then, with r²SCAN, the best at each charge that the defect held. A relaxation stops, often at its first step in the second functional, once it is predicted to gain under 4 meV more in the first or 8 meV in the second, and that gain is counted. One that runs out of steps may have up to 50 meV left. The size correction (after Kumagai and Oba) uses a static permittivity of 7.4 to 8.0 by axis.", "O₂ is taken as no richer than at 1000 K and 1 bar, and all else is at 0 K.", "An electron that might trap itself beside it wasn't sought. Only the nearest neighbours are listed, so longer bonds may be left out. HSE06 often makes so wide a gap too narrow, by a few tenths of an eV or, in the widest, by over 2 eV, so levels may lie further from one edge or both than is given, and one just inside the true gap may be missed. The edges' error also passes into the formation energies of charged states, and of those with a shallow or localised carrier.", "The remaining notes are on the crystal's structure and ground state.", "The gap in r²SCAN is typically 20 to 30% too narrow, by our tests."], "structure": {"cell": {"a": 8.214, "c": 5.424}, "sites": [["Ba", "4e", 0.1648, 0.6648, 0.4899], ["Mg", "2a", 0, 0, 0], ["Si", "4e", 0.3629, 0.8629, 0.0448], ["O", "2c", 0, 0.5, 0.8616], ["O", "4e", 0.3593, 0.8593, 0.7487], ["O", "8f", 0.0778, 0.1944, 0.8226]], "relaxed_in": "r²SCAN", "starting_structure": "a calculated one from the Materials Project"}, "values": {"host_band_gap_eV": 6.27, "stable_charges": [1, 0, -1], "transition_levels": [{"charges": "+1/0", "above_valence_band_eV": 1.3, "below_conduction_band_eV": 4.96, "kind": "hole localised at the defect"}, {"charges": "0/-1", "above_valence_band_eV": 5.98, "below_conduction_band_eV": 0.29}], "formation_energy_with_fermi_level_at_valence_band_top_eV": {"+1": 0.52, "0": 1.82, "-1": 7.8, "-2": 14.36}, "formation_energy_with_fermi_level_in_mid_gap_eV": 1.82, "growth_for_these_energies": {"favours_the_defect": "most", "chemical_potentials_from_elements_at_0_K_eV": {"Mg": -5.09, "Ba": -5.96}, "in_equilibrium_with": ["solid Mg₂SiO₄ from the Materials Project", "solid BaSi₂O₅ from the Materials Project"]}, "opposite_growth": {"chemical_potentials_from_elements_at_0_K_eV": {"Mg": -1.43, "Ba": -1.84}, "in_equilibrium_with": ["solid BaSiO₃ from the Materials Project", "solid Ba₂SiO₄ from the Materials Project"], "adds_to_formation_energy_eV": 0.45}, "unpaired_electrons": {"+1": 1, "0": 0, "-1": 1}, "capture_of_a_carrier": {"charge_before": 1, "captures": "electron", "zero_phonon_line_eV": 4.97, "relaxation_energy_eV": 1.25, "mean_phonon_energy_meV": 69, "huang_rhys_factor": 18.2, "classical_barrier_to_nonradiative_capture_eV": 2.77, "emission_peak_if_radiative_eV": 3.72, "emission_width_at_300_K_eV": 0.74}}, "ground_state": {"method": "r²SCAN", "program": "our DFT code", "energy_above_hull_meV_per_atom": 0, "magnetic_order": "none"}, "notes_on_the_results": {"notes": ["Aligned by the mean electrostatic potential, HSE06's valence-band top lies 0.81 eV below r²SCAN's, and its conduction-band bottom 0.29 eV above r²SCAN's, whose gap is 5.17 eV with the supercell's settings. Unless it is said below, a deep level stays put while those edges move, so its depth changes by that edge's shift.", "The formation energies and levels are from single points in our DFT code with r²SCAN, at the same k-point, on the structures that VASP relaxed: the perfect cell's and the defect's at charges of +2, +1, 0, −1 and −2, and also as the trapped hole distorts it. The elements' energies are our DFT code's too, as the chemical potentials are. The structures, the spins, the orbitals that decide which states count and the relaxation that follows a capture are VASP's. So are r²SCAN's own gap and band edges above, and the energy by which the perfect crystal traps a carrier, which therefore compares only roughly with the energies here.", "At the level (+1/0) the hole is localised on a single O (one with 2 Ba and 1 Si neighbours). Its energy is taken from the orbital that it empties, in the distorted cell with that orbital filled, since r²SCAN would spread it out, and moves with the valence-band top from r²SCAN to HSE06.", "At a charge of 0, it has 5 O at 2.07 to 2.87 Å, where Ba had 8 O at 2.66 to 2.93 Å (of which 3 O are now 3.22 to 3.90 Å away), and lies 0.9 Å off the site. At a charge of −1, with one unpaired electron and 43% of the atoms' spin on one Mg, it has 3 O at 2.02 to 2.17 Å, where Ba had 8 O at 2.66 to 2.93 Å (of which 5 O are now 3.41 to 3.72 Å away), and lies 0.8 Å off the site. At a charge of +1 the defect has the localised hole. 76% of its orbital is on one O, with 18% on another O nearby. The first O's bond to Si, of 1.59 Å, lengthens by 0.05 Å, and its 2 bonds to Ba, of 2.59 to 2.67 Å, lengthen by between 0.16 and 0.18 Å.", "At a charge of +1 the defect can capture an electron from the conduction-band bottom, which frees 4.97 eV. The atoms then move, by 3.0 amu^½ Å in mass-weighted distance, and give 1.25 eV to phonons, so the emission peaks at 3.72 eV. Of that relaxation, 0.46 eV is the correction for the cell's size, mostly for the ions' polarisation beyond it. The motion and its forces are only those within the cell. By the forces that set off that motion, the phonons' mean energy is 69 meV, and so the Huang–Rhys factor is 18. That makes the band 0.69 eV wide at half its height in the cold, and 0.74 eV at 300 K. The two states' parabolas cross 2.8 eV up, which is the classical barrier to capture without light. Any error in HSE06's gap passes into these energies. Stiff modes rule the phonons' mean energy, so the Huang–Rhys factor is a lower bound. In our tests in GaN, this method's emission peaks were 0.15 to 0.9 eV too low.", "By this method a hole also traps itself in the perfect crystal, by 0.83 eV, so no more than the rest of its depth binds it to the defect.", "At one or more charges, the potentials at the distant atoms, on which the correction for the supercell's size is aligned, disagree among themselves. So that correction is unusually uncertain there, and the values that it's likeliest to spoil aren't given."]}, "run_times": {"this_property": ["Our DFT code, r²SCAN single point, 8 runs: from 11 s (24 atoms, 24 k-points) to 1.9 min (48 atoms, 1 k-point, spin-polarised, charged cell) on 4 vCPUs, summing to 6.5 min.", "Our DFT code, HSE06 single point with band energies (24 atoms, 16 k-points, bands at 1 k-point): 58 s on 16 vCPUs (AMD EPYC).", "Our DFT code, r²SCAN single point with band energies, 2 runs (24 atoms, 54 k-points): 17 s (bands at 4 k-points) and 51 s (bands at 12 k-points) on 4 vCPUs.", "Our DFT code, r²SCAN DFPT Γ-point phonons, permittivity and Born charges with their ground state (24 atoms, 24 k-points, further k-points of its own for the field's response): 50 s on 16 vCPUs (AMD EPYC).", "pydefect, finite-size charge corrections, 30 runs: 2 s each on 4 vCPUs (AMD EPYC), summing to 60 s.", "Its runs, timed or not, include those on the perfect crystal, and any on an element, but not those behind its hull of competing phases."]}}